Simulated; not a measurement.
{"formula": "CaZn2", "space_group": "Imma", "property": "plasma frequency and Fermi velocity", "method": {"name": "r²SCAN", "program": "Our DFT code and BoltzTraP2 26.3.1", "known_error": "In our tests on 28 metals, its plasma frequencies missed the measured ones by 13% in the median and were mostly too high, most of all in the magnets Fe and FeSn, at 1.7 and 2.6 times the measured."}, "notes": ["BoltzTraP2 interpolated the bands from 712 irreducible k-points. The sums over the Fermi surface are at 300 K, without spin–orbit coupling. The plasma frequency is Drude's, unscreened. All electrons are taken to have one mean free path λ, which isn't calculated. Correlations that make electrons heavier are left out."], "caution": "The crystal's structure or ground state is in some doubt; see the notes after the results.", "values": {"plasma_frequency_eV": 4.58, "rms_fermi_velocity_1e5_m_per_s": 5.97, "resistivity_times_mean_free_path_1e-16_ohm_m2": 15.6, "lowest_plasma_frequency_eV": 4.09, "highest_plasma_frequency_eV": 5.04, "resistivity_times_mean_free_path_along_best_axis_1e-16_ohm_m2": 14.2, "resistivity_times_mean_free_path_along_worst_axis_1e-16_ohm_m2": 17.8}, "structure": {"cell": {"a": 4.537, "b": 7.332, "c": 7.434}, "sites": [["Ca", "4e", 0, 0.25, 0.0521], ["Zn", "8h", 0, 0.0641, 0.6636]], "relaxed_in": "r²SCAN", "starting_structure": "a calculated one from the Materials Project"}, "ground_state": {"method": "r²SCAN", "program": "our DFT code", "energy_above_hull_meV_per_atom": 0, "magnetic_order": "none"}, "notes_on_the_results": {"notes": ["The plasma frequency is 5.04 eV along a, 4.56 along c and 4.09 along b, with a root mean square of 4.58.", "The resistivity times λ is 14.2 × 10⁻¹⁶ Ω m² along a, 15.1 along c and 17.8 along b, with a harmonic mean of 15.6.", "The remaining notes are on the crystal's structure and ground state.", "Only estimates put some other structures of this formula higher, so one may still be lower. They rest on stored DFT results in ABINIT's r²SCAN, shifted by a fit to the scale of our DFT code's r²SCAN. Only the shift depends on structures that a learned potential relaxed."]}, "run_times": {"this_property": ["Our DFT code, r²SCAN single point with band energies (6 atoms, 360 k-points, bands at 115 k-points): 17 s on 4 vCPUs (Intel Xeon).", "Our DFT code, r²SCAN single point with band energies, 4 runs (6 atoms, 360 k-points): from 5 s (bands at 317 k-points) to 22 s (bands at 712 k-points) on 16 vCPUs, summing to 45 s.", "BoltzTraP2, band interpolation and Boltzmann transport, 3 runs (6 atoms, 4 bands): from 8 s (115 irreducible k-points) to 9 s (712 irreducible k-points) on 4 vCPUs (Intel Xeon), summing to 26 s.", "Together these used 15 vCPU-minutes."]}}